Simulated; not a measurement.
{"formula": "Y3CoZn2", "space_group": "Pnma", "property": "Bader charges", "method": {"name": "r²SCAN, with Bader's analysis of the density", "program": "our DFT code", "known_error": "In our tests on over 100 crystals, our DFT code's and VASP's mean charges of an element differed by 0.01 e in the median, and by about 0.3 e at most, in perchlorates, where our DFT code's match a calculation with all the electrons."}, "notes": ["Sites are numbered by element in the order of the structure's list, and are given only where an element's atoms differ by 0.05 e or more.", "A Bader charge is not an oxidation state: in a salt it's usually smaller, and in an alloy it also counts how the atoms share the space.", "Our own script averages the atoms' charges, and gives any maximum of the density on a bond between two like atoms of a non-metal or metalloid to those atoms.", "Electrons between the atoms, as in an electride, count as an atom's unless the density has a maximum there.", "The remaining notes are on the crystal's structure and ground state.", "r²SCAN puts the magnetic metals Cr, Fe and Co too low in energy beside many of their compounds, so one that has been made can seem unstable, most of all where that element is among its competing phases.", "A non-collinear magnetic order, of which none was calculated, may be lower.", "r²SCAN can give a metal moments that are too large, or that the real one lacks, and can choose the wrong order."], "caution": "The crystal's structure or ground state is in some doubt; see the notes after the results.", "structure": {"cell": {"a": 12.435, "b": 4.933, "c": 8.58}, "sites": [["Y", "4c", 0.0843, 0.25, 0.0916], ["Y", "4c", 0.2506, 0.25, 0.7514], ["Y", "4c", 0.4146, 0.25, 0.0762], ["Co", "4c", 0.1501, 0.25, 0.4147], ["Zn", "4c", 0.3433, 0.25, 0.4173], ["Zn", "4c", 0.501, 0.25, 0.7537]], "relaxed_in": "r²SCAN", "starting_structure": "a calculated one from the Alexandria database"}, "values": {"mean_charges_e": {"Y": 1.42, "Co": -1.57, "Zn": -1.35}, "charges_of_unlike_sites_e": {"Zn1": -1.4, "Zn2": -1.3}, "mean_basin_volumes_Å3": {"Y": 17.9, "Co": 26.1, "Zn": 25.9}}, "ground_state": {"method": "r²SCAN", "program": "our DFT code", "energy_above_hull_meV_per_atom": 29, "magnetic_order": "antiferromagnetic"}, "notes_on_the_results": {"notes": ["The remaining notes are on the crystal's structure and ground state.", "The crystal's relaxation moved far from the starting structure."]}, "run_times": {"this_property": ["Our DFT code, r²SCAN single point with Bader charges (24 atoms, 168 k-points, spin-polarised): 2.7 min on 16 vCPUs (AMD EPYC)."]}}